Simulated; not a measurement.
{"formula": "ScMgPt2Al2", "space_group": "P-3m1", "property": "plasma frequency and Fermi velocity", "method": {"name": "r²SCAN", "program": "The DFT code and BoltzTraP2 26.3.1", "known_error": "In our tests on 28 metals, its plasma frequencies missed the measured ones by 13% in the median and were mostly too high, most of all in the magnets Fe and FeSn, at 1.7 and 2.6 times the measured."}, "notes": ["BoltzTraP2 interpolated the bands from 231 irreducible k-points. The sums over the Fermi surface are at 300 K, without spin–orbit coupling. The plasma frequency is Drude's, unscreened. All electrons are taken to have one mean free path λ, which isn't calculated. Correlations that make electrons heavier are left out."], "values": {"plasma_frequency_eV": 5.78, "rms_fermi_velocity_1e5_m_per_s": 6.97, "resistivity_times_mean_free_path_1e-16_ohm_m2": 10.8, "lowest_plasma_frequency_eV": 5.59, "highest_plasma_frequency_eV": 5.87, "resistivity_times_mean_free_path_along_best_axis_1e-16_ohm_m2": 10.6, "resistivity_times_mean_free_path_along_worst_axis_1e-16_ohm_m2": 10.8}, "structure": {"cell": {"a": 4.383, "c": 5.995}, "sites": [["Sc", "1a", 0, 0, 0], ["Mg", "1b", 0, 0, 0.5], ["Pt", "2d", "1/3", "2/3", 0.2581], ["Al", "2d", "1/3", "2/3", 0.7215]], "relaxed_in": "r²SCAN", "starting_structure": "a calculated one from the Alexandria database"}, "ground_state": {"method": "r²SCAN", "program": "dft", "energy_above_hull_meV_per_atom": 65, "magnetic_order": "none"}, "notes_on_the_results": {"notes": ["The plasma frequency is 5.87 eV in the ab plane and 5.59 along c, with a root mean square of 5.78. On their own k-mesh, these sums have 0.44 states per eV and atom at the Fermi level.", "The resistivity times λ is 10.8 × 10⁻¹⁶ Ω m² in the ab plane and 10.6 along c, with a harmonic mean of 10.8."]}, "run_times": {"this_property": ["r²SCAN single point with band energies, 3 runs (6 atoms, 486 k-points): from 12 s (bands at 98 k-points) to 18 s (bands at 320 k-points) on 4 vCPUs (Intel Xeon), summing to 44 s.", "BoltzTraP2, band interpolation and Boltzmann transport, 2 runs (6 atoms, 6 bands): 10 s (231 irreducible k-points) and 13 s (98 irreducible k-points) on 4 vCPUs (AMD EPYC).", "Together these used 4.5 vCPU-minutes."]}}